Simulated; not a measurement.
{"material": "amorphous Nb₅₉Ti₁₈Ba₁₃Si₁₀ oxide", "family": "optical oxide films and glasses", "design": {"base": "Nb", "second": "Ba", "second_percent": 13, "third": "Si", "third_percent": 10, "fourth": "Ti", "fourth_percent": 18}, "nominal_atomic_percent": {"Ba": 4.11, "Nb": 18.64, "O": 68.4, "Si": 3.16, "Ti": 5.69}, "method": "One cell of this glass, which learned potentials quenched from the melt and DFT then relaxed. One cell's values scatter about the glass's. Springs kept the hot anions from pairing. So fast a quench leaves more disorder than a real glass has, and the composition may really crystallise or unmix. VASP then calculated the cells in r²SCAN+rVV10 at one k-point, without spin. A cell counts as relaxed if no force is over 0.15 eV/Å. A learned potential proposes how the ions follow a strain or a field, and directions in which it slides are pinned. That can leave one cell's modulus a fifth too high. The moduli are Voigt's averages, an upper bound. Neighbours are counted within 1.32 times the cation's usual distance to its three nearest anions, and their means are over the cations. The mean bond length averages each kind of bond's median. The formation energy is from the elements' crystals and molecules, whose runs had their own cutoff and k-meshes, with no correction. The electrons' responses are plain r²SCAN's. The spectrum is of independent electrons on a finer mesh, with the empty bands raised by HSE06's shift. Tauc's line is fitted where α is 30,000 to 200,000 per cm, and no gap is given where it ends well below the cells' lowest transitions. The index is at 633 nm, from ε∞ in a finite field, with that spectrum's dispersion.", "check_against_measurements": {"summary": "Against measurements on dense films and bulk glasses of oxides and oxynitrides, this method's mean error, and its root-mean-square error in a change, were: density 1% low and 5% (45 cases); Young's modulus 18% low and 21% (29 cases); index 1% high and 3% (34 cases); dielectric constant κ 3% low and 37% (76 cases); Tauc gap 13% low and 23% (31 cases, and 1 with no value). Over amorphous materials of all sorts, they were 1% high and 2% for 50 bond lengths, and 1% high and 13% for 53 coordination numbers. No formation energy or thermal conductivity was compared.", "properties": {"density": {"bar": "met", "least_change_taken_as_resolved": "12%"}, "Young's modulus": {"bar": "missed, with an error in a change of 21% (23% among films), against a bar of 11% and 64% for predicting no change", "least_change_taken_as_resolved": "26%"}, "refractive index": {"bar": "missed, with an error in a change of 4.1% among films, against a bar of 3.5% and 19% for predicting no change", "least_change_taken_as_resolved": "7%"}, "dielectric constant κ": {"bar": "missed, with an error in a change of 37% (45% among films), against a bar of 15% and 90% for predicting no change", "least_change_taken_as_resolved": "57%"}, "Tauc gap": {"bar": "missed, with an error in a change of 23%, against a bar of 9% and 39% for predicting no change", "least_change_taken_as_resolved": "26%"}, "mean bond length": {"bar": "missed, with an error in a change of 2.7% among films, against a bar of 2% and 22% for predicting no change", "least_change_taken_as_resolved": "4%"}, "mean coordination number": {"bar": "missed, with an error in a change of 13% (15% among films), against a bar of 10% and 69% for predicting no change", "least_change_taken_as_resolved": "17%"}}}, "atoms_in_the_cell": {"Ba": 4, "Nb": 18, "O": 67, "Si": 3, "Ti": 6}, "density_g_per_cm3": 4.161, "youngs_modulus_gpa": 62.55, "mean_coordination": 5.645, "mean_bond_length_angstrom": 2.09, "formation_energy_ev_per_atom": -3.008, "static_dielectric_constant": 24.822, "refractive_index": 2.068, "tauc_gap_ev": 4.268, "bulk_modulus_gpa": 45.335, "shear_modulus_gpa": 24.625, "electronic_dielectric_constant": 4.074, "hse06_gap_between_levels_at_gamma_ev": 4.225, "failures": [], "structure_from_the_learned_potential": {"cubic_cell_side_angstrom": 11.353, "positions_angstrom": {"Ba": [[1.121, 5.995, 5.837], [6.671, 0.988, 1.687], [0.961, 5.095, 9.975], [7.09, 8.845, 6.01]], "Nb": [[9.564, 0.585, 10.361], [0.857, 9.366, 10.539], [10.127, 9.927, 3.734], [5.486, 5.955, 11.003], [9.326, 6.533, 3.574], [9.159, 1.881, 4.551], [4.957, 8.829, 1.638], [9.08, 3.502, 1.244], [8.312, 5.042, 6.348], [2.174, 9.414, 4.952], [9.062, 7.898, 8.738], [3.74, 0.013, 11.06], [1.458, 4.171, 2.089], [1.291, 1.225, 8.739], [8.247, 8.786, 0.931], [10.92, 10.074, 7.438], [4.027, 10.336, 7.628], [1.353, 7.738, 2.274]], "O": [[0.662, 9.381, 3.223], [11.211, 3.37, 1.997], [0.471, 0.751, 6.883], [7.583, 9.085, 8.724], [8.508, 2.568, 3.007], [9.008, 0.024, 3.536], [9.764, 11.066, 8.371], [7.96, 7.308, 2.207], [9.808, 5.889, 5.357], [2.098, 8.05, 9.853], [1.908, 2.977, 8.128], [0.455, 8.26, 0.697], [10.846, 8.688, 9.095], [8.198, 10.455, 10.935], [10.538, 10.408, 5.508], [2.101, 10.406, 0.12], [10.806, 10.667, 10.938], [8.017, 6.609, 7.455], [4.24, 6.557, 9.709], [7.542, 1.299, 5.455], [5.022, 2.185, 7.13], [9.965, 6.117, 9.089], [9.694, 9.414, 1.789], [4.302, 1.747, 0.562], [8.62, 4.044, 8.019], [4.535, 4.287, 11.134], [1.932, 4.496, 3.883], [2.321, 7.71, 4.108], [7.881, 1.022, 9.385], [8.753, 7.837, 10.731], [9.083, 8.5, 4.256], [3.737, 10.29, 9.491], [3.846, 8.367, 7.789], [5.666, 11.252, 10.633], [11.068, 1.61, 4.507], [7.383, 3.497, 0.802], [3.14, 8.07, 1.657], [3.547, 4.227, 6.046], [2.546, 1.215, 10.107], [4.282, 10.564, 1.479], [1.381, 5.896, 1.402], [2.111, 3.429, 0.321], [11.153, 6.867, 3.253], [7.043, 5.579, 10.11], [5.788, 5.837, 1.526], [9.627, 8.645, 7.035], [2.152, 2.228, 5.407], [2.212, 6.212, 8.061], [9.198, 5.051, 2.461], [5.447, 8.076, 3.355], [1.067, 10.579, 8.793], [9.27, 3.431, 5.573], [1.71, 11.228, 4.609], [5.814, 10.707, 7.748], [3.022, 0.604, 7.473], [5.63, 7.961, 0.12], [9.754, 4.185, 10.892], [9.31, 1.608, 0.548], [3.879, 9.836, 5.639], [1.24, 8.964, 6.428], [6.697, 4.182, 6.008], [11.051, 1.712, 9.59], [6.759, 9.721, 1.739], [7.492, 6.219, 4.569], [5.045, 2.567, 4.325], [3.528, 3.586, 2.256], [4.844, 5.446, 3.995]], "Si": [[3.701, 3.225, 0.663], [0.99, 1.107, 5.36], [3.106, 7.32, 8.78]], "Ti": [[6.125, 2.466, 5.777], [3.219, 2.628, 6.865], [6.987, 10.829, 9.474], [8.722, 4.913, 9.565], [3.83, 4.019, 4.224], [6.178, 6.407, 3.221]]}}, "structure_relaxed_by_dft": {"cubic_cell_side_angstrom": 11.351, "positions_angstrom": {"Ba": [[1.064, 6.013, 5.808], [6.78, 0.817, 1.611], [0.904, 5.031, 9.983], [7.068, 8.848, 5.993]], "Nb": [[9.595, 0.602, 10.312], [0.881, 9.35, 10.553], [10.136, 9.946, 3.754], [5.388, 6.033, 10.892], [9.332, 6.499, 3.591], [9.105, 1.849, 4.601], [4.946, 8.618, 1.505], [9.057, 3.485, 1.262], [8.267, 5.055, 6.355], [2.211, 9.429, 4.911], [9.125, 7.901, 8.688], [3.784, 11.328, 11.068], [1.457, 4.115, 2.083], [1.345, 1.21, 8.757], [8.4, 8.769, 0.889], [10.986, 10.076, 7.427], [4.017, 10.327, 7.618], [1.33, 7.689, 2.282]], "O": [[0.678, 9.346, 3.245], [11.196, 3.334, 1.938], [0.52, 0.735, 6.9], [7.633, 9.087, 8.708], [8.523, 2.488, 3.013], [8.898, 11.333, 3.665], [9.822, 11.069, 8.363], [8.126, 7.3, 2.161], [9.782, 5.904, 5.405], [2.159, 8.047, 9.908], [1.931, 2.983, 8.15], [0.429, 8.242, 0.708], [10.939, 8.657, 9.03], [8.236, 10.463, 10.92], [10.584, 10.425, 5.517], [2.104, 10.402, 0.138], [10.81, 10.641, 10.881], [8.012, 6.631, 7.477], [4.135, 6.325, 9.524], [7.488, 1.318, 5.551], [5.031, 2.324, 7.298], [9.976, 6.096, 9.035], [9.739, 9.577, 1.797], [4.352, 1.704, 0.609], [8.516, 4.056, 8.034], [4.642, 4.323, 11.346], [1.905, 4.493, 3.879], [2.331, 7.702, 4.108], [7.913, 1.003, 9.343], [8.887, 7.831, 10.688], [9.147, 8.49, 4.248], [3.744, 10.292, 9.49], [3.823, 8.348, 7.795], [5.703, 11.252, 10.61], [11.025, 1.614, 4.561], [7.334, 3.517, 0.914], [3.116, 7.972, 1.661], [3.481, 4.317, 6.072], [2.594, 1.207, 10.124], [4.34, 10.395, 1.412], [1.363, 5.849, 1.406], [2.186, 3.42, 0.328], [11.165, 6.817, 3.282], [7.015, 5.688, 10.119], [5.642, 6.374, 1.463], [9.655, 8.667, 6.999], [2.142, 2.254, 5.433], [2.017, 6.272, 8.05], [9.2, 4.977, 2.544], [5.473, 8.131, 3.402], [1.135, 10.572, 8.803], [9.177, 3.449, 5.57], [1.705, 11.246, 4.57], [5.808, 10.693, 7.744], [3.068, 0.629, 7.473], [5.286, 8.04, 11.089], [9.665, 4.233, 10.904], [9.284, 1.617, 0.511], [3.907, 9.858, 5.627], [1.309, 9.019, 6.424], [6.613, 4.278, 6.007], [11.099, 1.731, 9.614], [6.761, 9.482, 1.521], [7.484, 6.283, 4.566], [4.939, 2.543, 4.523], [3.51, 3.48, 2.339], [4.846, 5.407, 3.91]], "Si": [[3.759, 3.19, 0.742], [0.997, 1.113, 5.362], [3.032, 7.293, 8.74]], "Ti": [[6.11, 2.518, 5.899], [3.238, 2.69, 6.882], [7.014, 10.802, 9.445], [8.67, 4.972, 9.556], [3.782, 4.015, 4.262], [6.138, 6.475, 3.248]]}}, "run_times": ["melt and quench on the learned potential PET-MAD-S 1.6 (with VASP's single points, to correct its pressure), 6 runs (98 to 102 atoms): 3,713 to 7,793 s each on 4 vCPUs (AMD EPYC, Intel Xeon).", "r²SCAN+rVV10 relaxation in VASP, 6 runs (98 to 102 atoms): 576 to 3,390 s each on 16 vCPUs (AMD EPYC, Intel Xeon).", "r²SCAN response to a field in VASP, 4 runs (98 to 102 atoms): 2,427 to 4,441 s each on 16 vCPUs (AMD EPYC).", "r²SCAN+rVV10 force constants in VASP, 4 runs (98 to 102 atoms): 614 to 1,068 s each on 16 vCPUs (AMD EPYC, Intel Xeon).", "r²SCAN+rVV10 elastic constants in VASP, 6 runs (98 to 102 atoms): 1,057 to 2,023 s each on 16 vCPUs (AMD EPYC, Intel Xeon).", "HSE06 levels in VASP, 4 runs (98 to 102 atoms): 369 to 561 s each on 16 vCPUs (AMD EPYC).", "r²SCAN optical spectrum in VASP, 4 runs (98 to 102 atoms): 1,080 to 1,380 s each on 16 vCPUs (AMD EPYC).", "r²SCAN response to a field in VASP (again, by damped steps, as the Born charges had missed their sum rule) (98 atoms): 4,121 s on 16 vCPUs (Intel Xeon)."]}